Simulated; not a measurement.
{"film": "amorphous InGaZnO₄ of low density (5.24 g/cm³)", "defect": "one added H", "method": "Plane-wave PAW DFT in VASP 6.6.1, with the potentials In_d, Ga_d_GW, Zn, O and H, at 450 eV, in a periodic amorphous cell of about 72 metal atoms, made self-consistent at the one k-point (¼, ¼, ¼). Each run begins with a rough one in PBEsol, which in a charged cell gives a BRMIX warning, as it starts from neutral atoms. Every run is a single point at a structure that r²SCAN relaxed in our DFT code, in a cell that a learned potential had quenched. A defect's structure is a minimum from a search about one site. It needn't be the lowest there, nor its charge the stable one. The cell has one defect for about 100 O, and a uniform background cancels any charge. Its O are matched to the perfect film's by the least movement, which also names any vacant site, and a distance from the defect is from the nearest of that site and its H. r²SCAN and LAK are meta-GGAs, and HSE06 is a screened hybrid. A quadrupole coupling, as NMR sees it, is C_Q = eQV_zz/h, where V_zz is the largest principal value in size of the electric field gradient at the nucleus, with the atoms at rest and no spin. η is that tensor's asymmetry, from 0 to 1, and near 1 the sign of C_Q means little. Q is 2.85783 for ²H, −25.58 for ¹⁷O, 772 for ¹¹⁵In, 107 for ⁷¹Ga and 122 for ⁶⁷Zn, in mb (Pyykkö, Mol. Phys. 116, 1328, 2018), the last good to 8%. The cores are frozen, so their polarisation is left out. The atoms described are any H, any hydroxyl's O, the nearest metal to any H on metal and, where electrons are trapped, the nearby metal or pair of metals whose spheres gain most s electrons in r²SCAN. Beside an H, those must also match the metals that hold the electrons in our DFT code. If that leaves no O or no metal, the most changed one is added, which is that within 4 Å whose 1s level the defect moves most, up or down. In, Ga and Zn count as bonded to O within 2.65, 2.35 and 2.5 Å, and to H within 2.45, 2.2 and 2.25, and H to O within 1.3.", "film's_making": "The film is modelled by 8 cubic, periodic and stoichiometric cells of 168 atoms, with no surface and no hydrogen of their own. A learned potential cooled each from a melt, at 10 K/ps from 1,900 to 700 K, in a swollen box that it then released, which left it less dense, with wider voids. r²SCAN relaxed the cells to zero pressure, though a cube keeps a shear stress of about 1 GPa, and aged them: it put a vacancy (neutral, and +2) or a proton at each O, or a hydride beside each metal atom, relaxed, undid that and relaxed again, and kept any form that was over 0.04 eV lower with no O–O or metal–metal bond. A wider search can still find lower ones. A sputtered or ALD film isn't made so, and its structure may differ.", "known_errors": "Against PySCF's r²SCAN with all electrons in 11 small molecules, the gradients at In, Ga and Zn were on average 10 to 12% too small with the usual potentials, and 2 to 4% with semicore ones, which free the next s and p shells. With either they were about 4% too small at O, and 3% too large at H. In four cells of amorphous InGaZnO₄, semicore potentials raised In's by 10%, Ga's by 9% and Zn's by 4%. No value here is corrected for that. In five defects' cells with the usual potentials, a cutoff of 600 eV or four k-points moved an element's in r²SCAN by under 1% on average. No larger cell was tried, and no second code has repeated a film.", "lab_check": "Against seven measured couplings of Zn, Ga and O in crystalline oxides and hydroxides, r²SCAN's median miss was 20%, which misses our bar of 15%, LAK's 20% and HSE06's 18%. r²SCAN's were 20 to 26% too small at three Ga, 43% at the one Zn, and up to 17% too large at three O. With semicore potentials, which we tried afterwards, its median miss was 18%. We found none at In or H, or in a film.", "series": "Quadrupole couplings: added H atoms in amorphous InGaZnO₄ of low density (5.24 g/cm³)", "cell": {"name": "cell 5, site 109", "atoms_with_no_defect": "In24 Ga24 Zn24 O96", "side_Å": 13.19, "film's_density_g/cm³": 5.24}, "charge": "+1", "hydrogen_is": "a hydroxyl", "atoms_within_4_Å_of_the_defect_or_described_below,_by_their_numbers_in_this_cell,_xyz_in_Å": "H 168: 0.00 0.00 0.00; O 148: -0.38 0.90 -0.05; Ga 26: -1.45 0.77 -1.66; O 154: -0.44 -0.83 2.20; O 114: -1.16 -1.04 -1.92; O 109: 1.80 -0.17 -1.69; Zn 62: 1.18 2.27 0.35; In 4: -1.08 1.17 2.06; Zn 67: 0.58 -1.38 -2.77; Zn 70: -2.20 -1.60 2.02; O 94: -2.98 0.20 1.62; O 107: 0.03 3.02 1.74; O 133: 1.40 2.86 -1.44; O 93: -0.72 1.74 -3.01; Ga 27: 2.29 1.48 -2.28; O 80: 2.87 1.93 1.19; O 91: -3.18 1.21 -1.41; Ga 33: 3.37 -1.17 -1.54; O 87: 2.80 -2.72 -0.78", "nuclei": [{"nucleus": "²H of atom 168", "is": "a hydroxyl's H", "neighbours_(and_how_many_O_each_metal_has)": "nearest O at 0.974 and 2.39 Å; its O has Ga at 1.94 Å (4 O), Zn at 2.11 Å (4 O), In at 2.24 Å (6 O)", "C_Q_MHz": {"r²SCAN": 0.274, "LAK": 0.273, "HSE06": 0.276}, "η": {"r²SCAN": 0.07, "LAK": 0.07, "HSE06": 0.07}}, {"nucleus": "¹⁷O of atom 148", "is": "a hydroxyl's O", "neighbours_(and_how_many_O_each_metal_has)": "Ga at 1.94 Å (4 O), Zn at 2.11 Å (4 O), In at 2.24 Å (6 O); H at 0.974 Å", "from_the_defect_Å": 0.97, "in_the_perfect_film": "Ga at 1.81 Å (4 O), Zn at 1.93 Å (4 O), In at 2.04 Å (5 O)", "moved_from_there_Å": 0.39, "in_the_perfect_film_in_r²SCAN": {"C_Q_MHz": 5.43, "η": 0.71}, "C_Q_MHz": {"r²SCAN": -5.53, "LAK": -5.83, "HSE06": -5.49}, "η": {"r²SCAN": 0.9, "LAK": 0.81, "HSE06": 0.93}}, {"nucleus": "⁷¹Ga of atom 26", "is": "the most changed metal within 4 Å", "neighbours": "O at 1.81, 1.81, 1.85 and 1.94 Å; nearest metal Zn at 3.02 Å", "from_the_defect_Å": 2.34, "in_the_perfect_film": "O at 1.81, 1.84, 1.84 and 1.87 Å; nearest metal Zn at 3.08 Å", "moved_from_there_Å": 0.11, "in_the_perfect_film_in_r²SCAN": {"C_Q_MHz": -5.5, "η": 0.47}, "C_Q_MHz": {"r²SCAN": 22.1, "LAK": 22.2, "HSE06": 23.1}, "η": {"r²SCAN": 0.19, "LAK": 0.19, "HSE06": 0.19}}], "other_atoms_within_4_Å": {"columns": "the atom (and its neighbours), its distance from the defect in Å, C_Q in MHz in the perfect film in r²SCAN, the same here in r²SCAN, LAK and HSE06, and η here in r²SCAN", "rows": ["O 154 (In2Zn) 2.39 3.20 2.26 1.97 2.39 0.86", "O 114 (InGaZn) 2.47 5.05 4.72 4.42 4.87 0.29", "O 109 (Ga2Zn) 2.47 4.43 4.07 3.82 4.15 0.40", "Zn 62 (4 O) 2.58 29.0 31.6 32.1 32.1 0.32", "In 4 (6 O, was 5 O) 2.60 269 -218 -215 -230 0.92", "Zn 67 (4 O) 3.15 -20.4 -20.2 -20.5 -21.1 0.34", "Zn 70 (4 O) 3.39 25.0 25.6 26.0 26.0 0.43", "O 94 (In2Zn2) 3.39 1.65 1.83 1.71 1.87 0.55", "O 107 (In3Zn) 3.48 -2.59 -1.76 -1.62 -1.89 0.72", "O 133 (GaZn3) 3.49 2.31 2.68 2.57 2.75 0.72", "O 93 (GaZn2) 3.55 4.73 5.02 4.68 5.20 0.51", "Ga 27 (4 O) 3.55 12.8 12.6 12.7 12.9 0.62", "O 80 (InGaZn) 3.65 5.29 5.14 4.77 5.37 0.69", "O 91 (InGaZn) 3.68 4.43 4.68 4.35 4.89 0.72", "Ga 33 (4 O) 3.88 -12.3 -12.3 -12.3 -12.8 0.55", "O 87 (InGaZn) 3.98 4.21 4.11 3.82 4.30 0.80"]}, "run_times": ["r²SCAN ground state, with core levels and field gradients, in VASP, 2 runs (168 to 169 atoms): 719 to 764 s each on 16 vCPUs (AMD EPYC, Intel Xeon).", "LAK ground state, with core levels and field gradients, in VASP (169 atoms): 548 s on 16 vCPUs (Intel Xeon).", "HSE06 ground state, with core levels and field gradients, in VASP (169 atoms): 4,285 s on 16 vCPUs (AMD EPYC)."]}